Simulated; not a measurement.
{"formula": "Cu2Ga2TeS3", "space_group": "C2", "property": "surface energy and band edges", "of": {"face": "(1 1 0)", "terminations": ["Te, with Ga at 0.75 Å beneath it as cut", "Cu, with S at 0.54 Å beneath it as cut"]}, "method": {"name": "r²SCAN on a slab", "program": "dft"}, "notes": ["The cut breaks 6.0 Cu–Te (2.56 Å), 3.0 Cu–S (2.31 Å) and 3.0 Ga–S (2.34 Å) bonds per nm², for the two new faces together.", "The slab's two sides differ, so its energy and stress are their means, and any pair of numbers is in the order of the terminations.", "The slab is bare and stoichiometric. A learned potential (PET-OMat) chose its cut.", "The values leave out spin–orbit coupling.", "The remaining notes are on the crystal's structure and ground state.", "r²SCAN puts Cu's and Ag's filled d levels too high, so such a compound's gap is typically 0.6 to 1.1 eV too narrow, and can close."], "caution": "Some of these results are doubtful; see the notes after them.", "values": {"mean_surface_energy_J_per_m2": null, "ionisation_energy_eV": null, "electron_affinity_eV": null}, "structure": {"cell": {"a": 12.141, "b": 5.484, "c": 5.513, "beta": 116.31}, "sites": [["Cu", "4c", 0.1382, 0, 0.8629], ["Ga", "4c", 0.1301, 0.5417, 0.3961], ["Te", "2a", 0, 0.2593, 0], ["S", "2b", 0, 0.78, 0.5], ["S", "4c", 0.25, 0.2769, 0.746]], "relaxed_in": "r²SCAN", "starting_structure": "a calculated one from the Open Quantum Materials Database", "slab": {"atoms": 40, "thickness_A": 24.5, "surface_cell": {"a": 5.51, "b": 6.66, "gamma": 113.8}}}, "ground_state": {"method": "r²SCAN", "program": "dft", "energy_above_hull_meV_per_atom": 42, "magnetic_order": "none"}, "notes_on_the_results": {"notes": ["As cut, the slab has an electric field inside, from a polar cut or from charge that passes between its sides, and it wasn't relaxed. Another termination of this face needn't have one. Such a field tilts a slab's levels, and makes its energy depend on its thickness. So its figures are unreliable, and none is given as a value."], "on_the_method": {"known_error": "None applies, since it gives no value."}}, "run_times": {"this_property": ["The learned potential PET-OMat, first guess at the structure, which DFT may not use (8 atoms): 11 s on 4 vCPUs (AMD EPYC).", "The learned potential PET-OMat, screening and relaxations of candidate slabs, 4 runs (at most 128 atoms): from 47 s (1 face) to 5.3 min (15 faces) on 16 vCPUs, summing to 7.9 min.", "r²SCAN single point, 13 runs (cell with vacuum): from 24 s (24 atoms, 30 k-points) to 53 s (40 atoms, 30 k-points) on 16 vCPUs (AMD EPYC), summing to 8.5 min.", "r²SCAN single point, 8 runs: from 24 s (8 atoms, 210 k-points) to 33 s (8 atoms, 225 k-points) on 4 vCPUs (AMD EPYC), summing to 3.8 min.", "r²SCAN relaxation in a fixed cell, 8 runs (cell with vacuum): from 31 s (24 atoms, 20 k-points, 4 steps) to 64 s (40 atoms, 20 k-points, 5 steps) on 16 vCPUs (AMD EPYC), summing to 5.8 min.", "r²SCAN single point with band energies, 4 runs (40 atoms, cell with vacuum): from 64 s to 97 s (both of those: 30 k-points, bands at 29 k-points) on 16 vCPUs (AMD EPYC), summing to 5.1 min.", "r²SCAN single point with band energies, 2 runs (8 atoms, bands at 1 k-point): 15 s (5×5×5 k-mesh) and 15 s (128 k-points) on 4 vCPUs (AMD EPYC).", "HSE06 single point with band energies (8 atoms, 5×5×5 k-mesh, bands at 3 k-points): 33 s on 16 vCPUs (AMD EPYC).", "HSE06 single point, 4 runs (24 atoms, 9 k-points, cell with vacuum): 49 to 61 s each on 16 vCPUs (AMD EPYC), summing to 3.5 min.", "Together these used 8.6 vCPU-hours.", "These runs were for 5 cuts of its faces together."]}}